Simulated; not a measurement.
{"formula": "La3PS2", "space_group": "Immm", "property": "orbital make-up of the electronic states", "method": {"name": "r²SCAN+rVV10, with Löwdin's projections of the states", "program": "our DFT code", "known_error": "In our tests on 61 crystals, our DFT code and VASP agreed within 0.05 eV on a centre and 1 point on a share nine times in ten, but another choice of orbitals often changes a share by 10 to 60% of itself, and typically moves a centre by 0.1 eV, or by 0.3 for an early metal's d and 0.7 for a metal's p."}, "notes": ["Our DFT code projects the states on free atoms' orbitals, made orthogonal by Löwdin's method, and our own script averages over energy, so counts and shares are approximate.", "A shell's centre is the mean energy of the middle 80% of its filled states, over all its element's atoms, and its marks are the means around their 10% and 90% points. Its count includes its share of the bonds, so a formally empty shell has one too.", "Energies are from the Fermi level, and states are counted down to −12 eV, or −17 for La 5d, P 3p and S 3p. A shell may have gaps between its marks, so its centre is a mean and needn't be a level. Weight in a distant band can pull a mark far out, and the centre too.", "Densities of states are of both spins, and are converged to about 5%, except beside narrow peaks and in dips. Those at the Fermi level are averaged over about 0.1 eV, so beside a steep edge they take in its tail.", "The rest of the states lies in shells that aren't named, such as most elements' outer s, or in no orbital, as between the atoms. Most metals' empty p shells aren't projected on, so their neighbours' counts and shares take in part of that weight.", "The d shell of La is wide enough to take in part of the neighbours' states, so its weight in the filled states and at the Fermi level can be too high.", "The f shell of La is empty in the free atom, so its count is mixed in from other states, and its weight in the filled states and at the Fermi level depends much on the projection."], "values": {"filled_shells": {"La 5d": {"electrons_per_atom": 2.0, "centre_eV": null, "lower_mark_eV": null, "upper_mark_eV": -0.4}, "La 4f": {"electrons_per_atom": 0.2, "centre_eV": -2.5, "lower_mark_eV": -4.8, "upper_mark_eV": -0.2}, "P 3p": {"electrons_per_atom": 3.7, "centre_eV": -2.73, "lower_mark_eV": -3.6, "upper_mark_eV": -2.3}, "S 3p": {"electrons_per_atom": 4.5, "centre_eV": -4.5, "lower_mark_eV": -5.2, "upper_mark_eV": -3.8}}, "states_at_the_fermi_level_per_eV_per_atom": 0.41, "mean_states_per_eV_per_atom_in_ranges_from_the_fermi_level": {"−1.5 to 0 eV": 0.22, "−0.3 to 0 eV": 0.38, "0 to 0.3 eV": 0.49, "0 to 1.5 eV": 0.73}, "shares_at_the_fermi_level_percent": {"La 5d": 73, "La 4f": 15, "S 3p": 4, "P 3p": 3, "the rest": 5}, "states_at_the_fermi_level_per_eV_per_atom_of_its_element": {"La 5d": 0.6, "La 4f": 0.12, "P 3p": 0.076, "S 3p": 0.051}}, "structure": {"cell": {"a": 4.194, "b": 5.924, "c": 12.578}, "sites": [["La", "2a", 0, 0, 0], ["La", "4i", 0, 0, 0.3362], ["P", "2d", 0.5, 0, 0.5], ["S", "4j", 0.5, 0, 0.1667]], "relaxed_in": "r²SCAN+rVV10", "starting_structure": "a calculated one from the Alexandria database"}, "ground_state": {"method": "r²SCAN+rVV10", "program": "our DFT code", "energy_above_hull_meV_per_atom": 0, "magnetic_order": "none"}, "notes_on_the_results": {"notes": ["Part of La 5d lies far down, among the s bands, which pull its lower mark down to −9.2 eV, and can pull its centre too, which comes out at −3.36 eV, so neither is given as a value.", "Within 1.5 eV of the Fermi level the density of states, per eV and atom and averaged over about 0.1 eV, is highest (1.48) at the upper end of that range. Within 1.5 eV of the Fermi level it is lowest (0.035) at the lower end of that range."]}, "run_times": {"this_property": ["Our DFT code, r²SCAN+rVV10 single point with density of states (6 atoms, 9×9×9 k-mesh, 17×17×17 k-mesh for the density of states): 26 s on 16 vCPUs (AMD EPYC)."]}}